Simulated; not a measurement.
{"property": "core-level binding energies and their shifts (XPS)", "surface": "bare Mo(110)", "species": "GaCl3 (gallium trichloride), after a reaction on the surface. It is split into Ga (bonded to the surface's Mo) and 3 × Cl (bonded to the surface's Mo). Within the adsorbate 3 Ga–Cl bonds opened.", "structure_from": "r²SCAN+rVV10 in our DFT code relaxed it, after a search with a learned potential. That search was for the whole adsorbate and met this product on the way, so other products may lie lower, and the barrier to it wasn't calculated. In that functional it lies at -5.88 eV from the clean slab and the free adsorbate.", "series": ["Core levels of the products of the adsorption of compounds of Ga on bare Mo(110), changing the ligands", "Core levels of the products of the adsorption of the compounds MCl3 on bare Mo(110), changing the central atom M", "Core levels of the products of the adsorption of GaCl3 on the close-packed faces of bare metals, changing the metal", "Core levels of the products of the adsorption of GaCl3 on the metals, nitrides and oxides that meet in selective deposition, changing the surface"], "slab": "The slab was cut from the bulk crystal, with 4 atomic layers. The lowest 2 are held at the bulk's places. Here its cell has 64 Mo, Ga and 3 Cl in all, on 1.12 nm², which makes 0.89 of the added species per nm².", "definition": "A binding energy is the energy that takes one electron out of that atom's core shell, with the other electrons relaxed and the nuclei held, as in the main line of an X-ray photoelectron spectrum (XPS). It counts from the Fermi level. For a shift from a gas, the clean face's work function is added. A shift is this line less the other, so that a positive one is a higher binding energy. Its initial-state part is the change in the depth of the shell's Kohn–Sham level without a hole, and its final-state part is the rest, which is negative where the hole is better screened. Satellites, multiplets and vibrations are left out.", "method": "Plane-wave PAW DFT in VASP 6.6.1, in r²SCAN, RPBE and PBEsol, all on that one structure, with a cutoff of 450 eV, real-space projectors, Gaussian smearing of 0.15 eV, a Γ-centred 3×3 mesh, and the Coulomb kernel cut off across the vacuum. The PAW files are Mo_sv, Ga_d and Cl_GW. Each energy is the difference of two self-consistent total energies, with and without the hole (ΔSCF). The hole is spherical and has no spin, and the rest of the core is frozen. The runs have no spin. The electron goes to the Fermi level. Our own classical correction, for a charge and its mirror image with the calculated dipole, takes out the repulsion of the hole's periodic images. Charges are Bader's, from critic2, and count the hole's own. They're only a rough guide to a shift, since a hole makes its atom's basin swell, and the border between two atoms of one element moves easily. So a species' gain of Bader electrons overstates what the hole draws from the slab, most of all where its atom is bonded to the surface. A bond here is a distance within about 0.4 Å of the sum of two covalent radii.", "scale": "The calculation gives only differences, so each functional is made to match one measured line of each element, which no shift depends on: Ga 2p3/2 at 1116.4 eV from the Fermi level in gallium (as given by the X-Ray Data Booklet); Cl 2p3/2 at 207.39 eV in HCl gas (as given by Beach, 1985); Mo 3d5/2 at 227.9 eV from the Fermi level in molybdenum (as given by the X-Ray Data Booklet).", "known_errors": "Our lab check was on faces of metals, clean and with atoms or small molecules. r²SCAN missed 19 measured shifts of the substrate's own top atoms by 0.07 eV on average, or 20% of their mean size (RPBE by 0.06 eV and PBEsol by 0.06 eV), and by 0.1 at most, and had the right sign in 15 of the 15 of 0.2 eV or more. It missed 34 binding energies by 0.20 eV on average, or 0.05% (RPBE by 0.26 eV and PBEsol by 0.27 eV), and by 0.7 at most. In a change of those from one species or surface to another it missed by 0.29 eV, or 23% of the changes' mean size. That met our own marks. It had no case like this one, with such a species on this sort of substrate, so these values' errors may be larger. The scale of Ga is set in a metallic crystal, and carries over to other materials less well. On such scales r²SCAN's binding energies of gases were off from measurements by -0.1 to +0.1 eV for Sn, -1.2 to -0.3 eV for Ti, -1.1 to -0.3 eV for Cr, +0.3 to +0.4 eV for Fe and +0.2 to +0.9 eV for Co (at most 0.3%), and no other element was tested. A distance between such a line and another element's has that error too, and shifts between like compounds should be surer. On the molecules by which we chose the PAW files, r²SCAN's shifts differed on average from those of all-electron PySCF, whose whole core relaxes, by 0.04 eV for Ga (2%; 4 molecules; 0.29 eV in the final-state part alone), 0.09 eV for Cl (3%; 7 molecules; 0.03 eV in the final-state part alone) and 0.17 eV for Mo (3%; 4 molecules; 0.04 eV in the final-state part alone). In tests on Al, Cu or Ru, a line moved by 0.02 eV on average and 0.07 at most with the holes twice as far apart, at the same coverage (6 holes, in PBEsol); by 0.01 eV on average and 0.02 at most with a finer k-mesh (6 holes, in PBEsol); by 0.04 eV on average and 0.14 at most with a cutoff of 600 eV and exact projectors (6 holes, in r²SCAN). At the top of a tall species the holes' distance moved one by 0.11 eV. No thicker slab of a metal was tested. No shift of a surface species from a free molecule was checked against measurements, and such a one also has the error of the face's vacuum level. The lines are for this coverage, and include the field of the species in the other cells. In three PBEsol tests outside metals, a quarter of the coverage moved a line by 0.14 to 0.37 eV, or 14 to 27% of the species' change to the vacuum level. A line also depends on its structure: bonds 0.02 Å shorter moved one molecule's Hf 4f by 0.22 eV.", "substrate": {"about": "Its own lines are of a hole in a supercell of 64 atoms of the bulk crystal, at the slab's calculated lattice. The scales' crystals have lattices of their own, so even a pure metal's line can differ a little from the one that sets its scale.", "binding_energy_eV": {"Mo 3d5/2": {"r²SCAN": 227.9, "RPBE": 227.9, "PBEsol": 227.9}}, "clean_face's_work_function_eV": {"r²SCAN": 4.63, "RPBE": 4.45, "PBEsol": 4.74}, "work_function_with_the_species_in_r²SCAN_eV": 4.46}, "lines": [{"line": "Ga 2p3/2", "atom": "Ga1", "which_is": "Ga, bonded to 4 Mo of the surface", "atoms_like_it_with_itself": 1, "bond_lengths_ang": {"surface Mo": [2.5, 2.59, 2.83, 2.98]}, "height_over_the_clean_face's_outermost_heavy_atom_ang": 2.0, "binding_energy_eV": {"r²SCAN": 1115.55, "RPBE": 1115.64, "PBEsol": 1115.67}, "in_r²SCAN": {"bader_charge_without_and_with_the_hole_e": [-0.11, -0.28], "species'_gain_of_bader_electrons_with_the_hole": 1.16, "correction_for_the_hole's_images_already_included_eV": 0.0}}, {"line": "Cl 2p3/2", "atom": "Cl2", "which_is": "Cl, bonded to 3 Mo of the surface", "atoms_like_it_with_itself": 3, "bond_lengths_ang": {"surface Mo": [2.48, 2.52, 2.62]}, "height_over_the_clean_face's_outermost_heavy_atom_ang": 1.9, "binding_energy_eV": {"r²SCAN": 199.33, "RPBE": 199.38, "PBEsol": 199.42}, "in_r²SCAN": {"bader_charge_without_and_with_the_hole_e": [-0.64, -0.12], "species'_gain_of_bader_electrons_with_the_hole": 0.58, "range_of_the_like_atoms'_initial-state_shifts_from_this_one_eV": [-0.05, 0.07], "correction_for_the_hole's_images_already_included_eV": 0.0}}, {"line": "Mo 3d5/2", "atom": "Mo3", "which_is": "surface Mo bonded to 10 Mo, and to Ga and Cl of the species", "atoms_like_it_with_itself": 1, "bond_lengths_ang": {"Mo": "2.65 to 3.26", "species Ga": [2.59], "species Cl": [2.62]}, "height_over_the_clean_face's_outermost_heavy_atom_ang": 0.1, "binding_energy_eV": {"r²SCAN": 227.72, "RPBE": 227.71, "PBEsol": 227.72}, "shifts": [{"from": "the substrate's own line", "eV": {"r²SCAN": -0.17, "RPBE": -0.19, "PBEsol": -0.18}, "initial-state_part_in_r²SCAN_eV": -0.07, "final-state_part_in_r²SCAN_eV": -0.1}], "in_r²SCAN": {"bader_charge_without_and_with_the_hole_e": [0.12, -0.32], "correction_for_the_hole's_images_already_included_eV": 0.0}}, {"line": "Mo 3d5/2", "atom": "Mo4", "which_is": "surface Mo bonded to 10 Mo, and to 2 Cl of the species", "atoms_like_it_with_itself": 1, "bond_lengths_ang": {"Mo": "2.70 to 3.15", "species Cl": [2.59, 2.6]}, "height_over_the_clean_face's_outermost_heavy_atom_ang": 0.1, "binding_energy_eV": {"r²SCAN": 227.85, "RPBE": 227.83, "PBEsol": 227.84}, "shifts": [{"from": "the substrate's own line", "eV": {"r²SCAN": -0.05, "RPBE": -0.07, "PBEsol": -0.05}, "initial-state_part_in_r²SCAN_eV": 0.17, "final-state_part_in_r²SCAN_eV": -0.22}], "in_r²SCAN": {"bader_charge_without_and_with_the_hole_e": [0.26, -0.15], "correction_for_the_hole's_images_already_included_eV": 0.0}}, {"line": "Mo 3d5/2", "atom": "Mo5", "which_is": "surface Mo bonded to 10 Mo, and to Cl of the species", "atoms_like_it_with_itself": 6, "bond_lengths_ang": {"Mo": "2.64 to 3.15", "species Cl": [2.5]}, "height_over_the_clean_face's_outermost_heavy_atom_ang": 0.0, "binding_energy_eV": {"r²SCAN": 227.74, "RPBE": 227.73, "PBEsol": 227.74}, "shifts": [{"from": "the substrate's own line", "eV": {"r²SCAN": -0.15, "RPBE": -0.16, "PBEsol": -0.16}, "initial-state_part_in_r²SCAN_eV": -0.02, "final-state_part_in_r²SCAN_eV": -0.13}], "in_r²SCAN": {"bader_charge_without_and_with_the_hole_e": [0.18, -0.25], "range_of_the_like_atoms'_initial-state_shifts_from_this_one_eV": [-0.07, 0.05], "correction_for_the_hole's_images_already_included_eV": 0.0}}, {"line": "Mo 3d5/2", "atom": "Mo6", "which_is": "surface Mo bonded to 10 Mo, and to Ga of the species", "atoms_like_it_with_itself": 3, "bond_lengths_ang": {"Mo": "2.67 to 3.18", "species Ga": [2.98]}, "height_over_the_clean_face's_outermost_heavy_atom_ang": 0.1, "binding_energy_eV": {"r²SCAN": 227.71, "RPBE": 227.69, "PBEsol": 227.7}, "shifts": [{"from": "the substrate's own line", "eV": {"r²SCAN": -0.18, "RPBE": -0.21, "PBEsol": -0.2}, "initial-state_part_in_r²SCAN_eV": -0.05, "final-state_part_in_r²SCAN_eV": -0.13}], "in_r²SCAN": {"bader_charge_without_and_with_the_hole_e": [0.04, -0.4], "range_of_the_like_atoms'_initial-state_shifts_from_this_one_eV": [-0.25, 0.01], "correction_for_the_hole's_images_already_included_eV": 0.0}}], "agreement_of_the_functionals": {"shifts_whose_sign_they_agree_on": 3, "shifts_whose_sign_they_disagree_on": 0, "other_shifts_within_0.1_eV_of_zero_in_one_or_more": 1, "their_mean_span": "0.02 eV, or 13% of the shifts' mean size"}, "clean_face's_top_atoms'_binding_energies_in_r²SCAN_eV": ["Mo bonded to 10 Mo, 0.0 Å deep: 227.71", "Mo bonded to 14 Mo, 2.1 Å deep: 228.03"], "structure": {"about": "In Å, with z along the outward normal. The atoms with lines are numbered, and the rest of the species and the slab's nearest atoms follow.", "cell_ang": [[10.891, 0.0, 0.0], [-3.63, 10.268, 0.0], [0.0, 0.0, 19.0]], "atoms": ["Ga1 0.00 0.00 0.00", "Cl2 1.31 3.27 -0.05", "Mo3 0.98 1.45 -1.90", "Mo4 0.94 9.13 -1.89", "Mo5 0.05 11.68 -1.98", "Mo6 -1.80 1.38 -1.94", "Cl 1.35 10.87 0.00", "Cl 0.57 7.36 -0.05", "Mo -0.05 4.04 -1.98", "Mo -0.90 -1.21 -2.00", "Mo 1.94 6.53 -1.97", "Mo 2.80 3.98 -1.95", "Mo -0.89 6.58 -1.96", "Mo 2.79 11.66 -1.95", "Mo -0.86 10.40 -4.11", "Mo 0.95 12.97 -4.11", "Mo 1.76 -1.08 -1.93", "Mo -2.70 0.14 -4.12", "Mo 1.86 2.71 -4.12", "Mo -0.86 2.70 -4.10", "Mo 1.85 10.42 -4.13", "Mo 0.03 7.83 -4.12", "Mo -2.68 3.97 -1.99", "Mo 0.05 0.13 -4.14", "Mo 3.72 9.09 -2.00", "Mo -3.57 2.70 -4.13", "Mo 2.74 7.85 -4.09", "Mo 1.83 14.27 -2.00"]}, "run_times": ["the ground state of a slab in VASP, in PBEsol and then RPBE and then r²SCAN (68 atoms): 2,884 s on 16 vCPUs (AMD EPYC).", "a core hole of a slab in VASP, in PBEsol and then RPBE and then r²SCAN, 6 runs (68 atoms): 1,320 to 4,019 s each on 16 vCPUs (AMD EPYC, Intel Xeon)."]}